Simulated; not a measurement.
{"formula": "CuNiS2", "space_group": "Cmc2_1", "property": "altermagnetism and spin splitting", "method": {"name": "r²SCAN", "program": "dft", "known_error": "Its classing of a given order agreed with a second analysis for all 137 antiferromagnets in our tests, so it is as sure as the calculated order and structure."}, "caution": "The crystal's structure or ground state is in some doubt; see the notes after the results.", "values": {"is_altermagnet": false, "largest_spin_moment_within_a_sphere_μB": 0.46}, "structure": {"cell": {"a": 3.335, "b": 13.653, "c": 5.743}, "sites": [["Cu", "4a", 0, 0.0724, 0], ["Ni", "4a", 0, 0.3342, 0.0535], ["S", "4a", 0, 0.0813, 0.3833], ["S", "4a", 0, 0.2055, 0.7923]], "relaxed_in": "r²SCAN", "starting_structure": "a calculated one from the Alexandria database"}, "ground_state": {"method": "r²SCAN", "program": "dft", "energy_above_hull_meV_per_atom": 20, "magnetic_order": "antiferromagnetic"}, "notes_on_the_results": {"notes": ["In the calculated order, spins are opposed in all of the Ni–Ni pairs at 3.33 Å and in half at 4.04 Å. The real crystal's pattern can be another.", "It isn't an altermagnet, since a translation takes one spin's atoms to the other's, which makes the two spins' bands the same at every k-point. None of the orders that were searched is one.", "The remaining notes are on the crystal's structure and ground state.", "DFT often gives a metal weak moments that the real one lacks, so this one's may not be real.", "The ground state's bands, in r²SCAN, touch or overlap only slightly, and that functional can close a real gap."]}}